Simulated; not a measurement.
{"material": "amorphous SiO₂/largely crystalline HfO₂ with an oxide layer of 75% Cs and 25% Mg", "family": "dipole layers between amorphous silica and largely crystalline hafnia", "design": {"dopant": "Cs", "codopant": "Mg", "share": 25}, "added_cations_1e14_per_cm2": {"Cs": 5.44, "Mg": 1.81}, "method": "Learned potentials made this structure. NEP89 quenched the two films, and PET-MAD relaxed them, and then, with every mass set to 25 u, melted the middle of the stack at 5000 K, held it at 3200 K for 4.5 ps, cooled it to 1400 K in 9 ps and then to 100 K, and relaxed it. r²SCAN at 500 eV (PAW, Γ point, dipole correction) then relaxed it for up to 12 steps, towards 0.12 eV/Å. Atoms tagged 0 stayed where the potentials put them, and those tagged 2 moved as one body. The undoped stacks' and crystalline oxides' values were calculated beforehand in the DFT code, with the same PAW files. A threshold shift is the vacuum step of a blank, which is the same stack with a layer of HfO₂, less this stack's.", "check_against_measurements": "This method missed its check: for six elements, differences between mean shifts were 0.32 V off, where 0.25 was allowed and predicting no change gives 0.44. That supports a large change's direction, and not its size. The other quantities are unchecked. No measured shift was compared for Cs.", "limits": "There is no silicon channel, gate metal or fixed charge, and the layer was put at the interface by hand. The potentials have no explicit long-range electrostatics. PET-MAD's energies favour large dipoles more than r²SCAN's do, so it probably exaggerates differences between layers. The slab's free faces can set its gap. The melt's height is fixed by an assumed volume for each oxide, which the added thickness mostly repeats.", "note": "This is one small glass. Its step scatters from glass to glass by 0.6 to 1.2 V, depending on the layer, so only the mean of many is a prediction. A state's shares are as the DFT code divides it among the atoms, and another division would give other shares.", "zero_of_the_shifts": "The blank only adds HfO₂ to HfO₂, which should shift nothing, yet its vacuum step lies 0.26 ± 0.05 V from that of the stack with no layer, for an unknown cause. So the zero of these shifts is unsure by about that much, and those from the blank were mostly more negative than the measured ones.", "threshold_shift_of_all_cells_V": {"mean": -1.752, "standard_error": 0.116, "cells": 122, "mean_from_the_stack_with_no_layer": -1.481}, "r2SCAN": {"vacuum_step_hafnia_less_silica_eV": -0.909, "slab_gap_eV": 3.736, "highest_filled_state_shares": {"O": 0.92, "Si": 0.05, "Hf": 0.0, "Cs": 0.03, "Mg": 0.0}, "lowest_empty_state_shares": {"O": 0.41, "Si": 0.0, "Hf": 0.59, "Cs": 0.0, "Mg": 0.0}, "threshold_shift_V": -0.793, "largest_force_left_eV_per_angstrom": 0.093, "dopants": {"Cs": {"effective_coordination_number": 5.67, "oxygen_bond_angstrom": 3.105, "share_of_its_oxygens_on_Si": 0.54, "share_of_its_oxygens_on_Hf": 0.5}, "Mg": {"effective_coordination_number": 3.9, "oxygen_bond_angstrom": 1.959, "share_of_its_oxygens_on_Si": 0.0, "share_of_its_oxygens_on_Hf": 1.0}}, "Si_O_Si_bridges": 46, "oxygens_on_one_Si": 4, "O_O_bonds": 0}, "structure_from_the_learned_potentials": {"cell_angstrom": [10.5, 10.5, 30.0], "elements": "O O O O O Si Si Si Si O Si Si O O O O O O O O Si Si O O Si Si O O O O Si O O Si Si O O Si O O Si Si Si Si O Si O O O O O O Si Si O O O Si O O O O O Si O O O O O Si O O Hf O Hf Hf Hf Hf O O O O O O O O O O O Hf O O O O O O O O O O O O O O Hf Hf Hf O O O O O Hf Hf Hf O O O O O Hf Hf Hf Hf Hf Hf O Hf O Hf Hf O O O O O Hf Hf O O Hf O O O Cs Mg O Cs Cs O Cs O Cs Cs Mg O O", "tags": "0110100111100100111001010110001111000011111110111000011100000000001110012211112111212112212221211212122112122121212112121221222211221111212221121111111111111", "positions_angstrom": [[1.5, 6.109, 8.651], [0.298, 1.829, 11.587], [9.941, 10.044, 12.318], [9.453, 1.032, 5.324], [10.479, 7.692, 13.005], [4.208, 8.184, 6.329], [9.647, 2.476, 6.119], [0.087, 6.468, 11.906], [0.654, 9.147, 13.048], [4.319, 9.877, 11.059], [7.902, 4.832, 9.5], [3.072, 6.487, 8.517], [7.533, 4.379, 8.02], [1.554, 5.813, 12.307], [8.498, 3.562, 5.705], [2.8, 2.696, 7.643], [2.145, 1.459, 9.862], [2.178, 3.512, 11.561], [4.315, 9.838, 13.714], [9.347, 2.106, 7.682], [7.524, 4.675, 6.434], [2.13, 4.412, 12.935], [7.769, 8.031, 7.762], [2.839, 1.124, 12.356], [6.704, 9.218, 7.792], [10.489, 6.564, 8.979], [5.509, 5.882, 12.091], [3.265, 4.152, 5.558], [8.193, 6.123, 6.049], [9.105, 8.671, 5.522], [1.884, 1.97, 11.357], [3.8, 4.361, 13.298], [9.2, 0.515, 9.859], [7.049, 2.388, 11.379], [9.963, 10.041, 5.835], [0.976, 9.902, 5.316], [5.645, 8.907, 6.607], [2.952, 1.328, 8.507], [6.203, 1.218, 10.635], [1.457, 3.876, 14.243], [5.212, 5.752, 10.443], [3.44, 10.066, 12.427], [9.567, 0.839, 11.422], [5.023, 4.292, 12.263], [9.393, 5.404, 9.263], [2.338, 2.895, 6.086], [8.252, 1.546, 12.108], [3.97, 6.632, 9.904], [6.71, 5.944, 9.818], [3.351, 7.867, 7.682], [0.69, 3.065, 5.954], [9.98, 10.101, 7.457], [4.397, 5.188, 6.197], [5.264, 0.062, 9.969], [6.04, 9.288, 9.294], [4.768, 4.168, 10.625], [5.934, 4.643, 5.994], [2.359, 10.478, 5.931], [3.961, 5.355, 7.765], [3.424, 9.337, 5.509], [2.252, 0.192, 7.563], [2.692, 1.472, 5.336], [4.458, 0.77, 8.771], [8.807, 7.499, 6.655], [10.143, 7.243, 7.519], [4.354, 6.725, 5.582], [0.127, 7.299, 10.423], [7.71, 3.513, 10.43], [6.147, 3.126, 12.561], [9.003, 0.622, 8.239], [7.481, 0.161, 7.809], [2.053, 9.2, 12.22], [3.802, 5.079, 24.256], [4.952, 3.328, 24.68], [9.812, 8.597, 20.652], [7.677, 4.465, 18.426], [1.742, 6.977, 19.003], [9.521, 1.48, 17.854], [10.202, 3.337, 24.684], [3.384, 0.592, 20.21], [5.476, 6.867, 21.079], [3.671, 3.221, 20.186], [2.51, 3.335, 24.631], [0.448, 1.756, 19.175], [5.273, 5.079, 22.866], [0.678, 3.228, 21.143], [8.712, 5.961, 19.413], [5.272, 8.581, 22.864], [10.199, 10.336, 24.679], [6.751, 9.951, 18.994], [7.757, 10.335, 24.63], [7.799, 8.584, 22.672], [5.273, 1.582, 22.861], [0.072, 10.375, 21.12], [2.508, 10.332, 24.627], [8.493, 0.747, 19.4], [9.719, 7.66, 16.332], [2.552, 1.587, 22.672], [2.034, 7.503, 17.144], [2.55, 8.586, 22.667], [8.818, 3.442, 20.036], [4.95, 10.331, 24.677], [4.947, 6.829, 24.679], [7.6, 5.92, 17.086], [8.522, 7.529, 17.828], [1.138, 10.337, 23.154], [5.05, 1.689, 20.435], [7.801, 5.083, 22.675], [10.198, 6.834, 24.68], [4.945, 8.988, 18.921], [7.756, 6.838, 24.63], [9.76, 0.076, 16.598], [6.391, 3.331, 23.155], [9.653, 1.746, 20.823], [1.141, 3.338, 23.156], [5.903, 10.233, 21.039], [8.446, 3.011, 17.212], [7.802, 1.587, 22.673], [0.44, 6.878, 21.026], [7.76, 3.335, 24.631], [4.777, 4.934, 20.442], [3.8, 8.58, 24.253], [9.05, 8.584, 24.258], [10.16, 4.983, 20.467], [6.387, 6.831, 23.155], [9.054, 5.084, 24.259], [2.506, 6.836, 24.623], [3.806, 1.581, 24.255], [2.59, 8.513, 20.007], [0.705, 9.061, 16.5], [6.389, 10.332, 23.154], [0.022, 8.586, 22.868], [5.855, 1.246, 18.709], [6.099, 3.331, 21.123], [0.801, 5.144, 18.944], [8.034, 8.551, 19.82], [9.054, 1.586, 24.259], [4.425, 8.546, 20.786], [0.024, 1.59, 22.868], [2.551, 5.081, 22.67], [1.136, 6.835, 23.151], [7.255, 9.031, 17.315], [3.402, 5.998, 19.497], [0.022, 5.085, 22.866], [3.106, 4.477, 16.964], [3.105, 9.924, 18.702], [2.026, 10.318, 17.252], [7.545, 8.067, 11.881], [9.378, 4.993, 14.844], [9.287, 5.6, 12.014], [2.879, 1.45, 15.195], [5.779, 4.618, 18.791], [7.22, 0.53, 14.926], [4.806, 7.806, 15.837], [2.115, 2.081, 20.27], [0.962, 9.561, 14.564], [10.461, 8.322, 18.794]]}, "structure_after_r2SCAN": {"cell_angstrom": [10.5, 10.5, 30.0], "elements": "O O O O O Si Si Si Si O Si Si O O O O O O O O Si Si O O Si Si O O O O Si O O Si Si O O Si O O Si Si Si Si O Si O O O O O O Si Si O O O Si O O O O O Si O O O O O Si O O Hf O Hf Hf Hf Hf O O O O O O O O O O O Hf O O O O O O O O O O O O O O Hf Hf Hf O O O O O Hf Hf Hf O O O O O Hf Hf Hf Hf Hf Hf O Hf O Hf Hf O O O O O Hf Hf O O Hf O O O Cs Mg O Cs Cs O Cs O Cs Cs Mg O O", "tags": "0110100111100100111001010110001111000011111110111000011100000000001110012211112111212112212221211212122112122121212112121221222211221111212221121111111111111", "positions_angstrom": [[1.5, 6.109, 8.651], [0.309, 1.705, 11.658], [9.694, 9.978, 12.19], [9.453, 1.032, 5.324], [10.543, 7.788, 13.067], [4.208, 8.184, 6.329], [9.647, 2.476, 6.119], [0.134, 6.599, 11.92], [0.469, 9.337, 13.039], [4.287, 9.941, 11.126], [7.874, 4.867, 9.493], [3.072, 6.487, 8.517], [7.533, 4.379, 8.02], [1.635, 5.992, 12.226], [8.498, 3.562, 5.705], [2.8, 2.696, 7.643], [2.132, 1.524, 9.853], [1.922, 3.626, 11.541], [4.091, 9.947, 13.8], [9.347, 2.106, 7.682], [7.524, 4.675, 6.434], [2.016, 4.548, 12.903], [7.769, 8.031, 7.762], [2.921, 1.347, 12.326], [6.704, 9.218, 7.792], [10.491, 6.59, 8.991], [5.45, 5.824, 12.07], [3.265, 4.152, 5.558], [8.193, 6.123, 6.049], [9.105, 8.671, 5.522], [1.844, 2.056, 11.341], [3.678, 4.309, 13.222], [9.168, 0.574, 9.84], [6.997, 2.42, 11.356], [9.963, 10.041, 5.835], [0.976, 9.902, 5.316], [5.645, 8.907, 6.607], [2.952, 1.328, 8.507], [6.2, 1.219, 10.611], [1.297, 4.201, 14.253], [5.17, 5.731, 10.426], [3.343, 10.239, 12.454], [9.492, 0.866, 11.403], [4.913, 4.252, 12.217], [9.366, 5.453, 9.298], [2.338, 2.895, 6.086], [8.226, 1.641, 12.081], [3.953, 6.649, 9.903], [6.659, 5.956, 9.794], [3.351, 7.867, 7.682], [0.69, 3.065, 5.954], [9.98, 10.101, 7.457], [4.397, 5.188, 6.197], [5.235, 0.059, 9.987], [6.016, 9.288, 9.296], [4.682, 4.155, 10.569], [5.934, 4.643, 5.994], [2.359, 10.478, 5.931], [3.961, 5.355, 7.765], [3.424, 9.337, 5.509], [2.252, 0.192, 7.563], [2.692, 1.472, 5.336], [4.458, 0.77, 8.771], [8.807, 7.499, 6.655], [10.143, 7.243, 7.519], [4.354, 6.725, 5.582], [0.121, 7.379, 10.408], [7.658, 3.568, 10.436], [6.044, 3.104, 12.524], [9.003, 0.622, 8.239], [7.481, 0.161, 7.809], [1.88, 9.507, 12.25], [2.427, 5.977, 24.27], [3.577, 4.226, 24.694], [8.736, 9.516, 20.569], [6.639, 5.391, 18.277], [0.649, 7.812, 18.995], [8.44, 2.311, 17.749], [8.827, 4.236, 24.698], [2.151, 1.568, 20.174], [4.383, 7.731, 21.085], [2.501, 4.181, 20.143], [1.135, 4.233, 24.645], [-0.713, 2.669, 19.122], [3.898, 5.977, 22.88], [-0.576, 4.114, 21.141], [7.653, 6.87, 19.272], [3.897, 9.479, 22.878], [8.824, 11.234, 24.693], [5.611, 10.826, 19.012], [6.382, 11.233, 24.644], [6.424, 9.483, 22.686], [3.898, 2.48, 22.875], [-1.087, 11.306, 21.092], [1.132, 11.23, 24.641], [7.355, 1.627, 19.3], [8.618, 8.698, 16.159], [1.176, 2.485, 22.686], [0.891, 8.225, 17.116], [1.175, 9.484, 22.681], [7.614, 4.37, 19.991], [3.574, 11.229, 24.691], [3.572, 7.727, 24.693], [6.59, 6.86, 16.949], [7.498, 8.472, 17.723], [-0.237, 11.235, 23.168], [3.839, 2.568, 20.44], [6.426, 5.981, 22.689], [8.823, 7.732, 24.694], [3.812, 9.843, 18.917], [6.381, 7.736, 24.644], [8.941, 0.979, 16.482], [5.016, 4.229, 23.168], [8.433, 2.654, 20.746], [-0.234, 4.236, 23.17], [4.661, 11.102, 21.032], [7.5, 3.931, 17.137], [6.427, 2.485, 22.687], [-0.748, 7.766, 21.014], [6.384, 4.233, 24.645], [3.719, 5.821, 20.377], [2.425, 9.478, 24.267], [7.675, 9.482, 24.272], [8.985, 5.884, 20.449], [5.012, 7.729, 23.169], [7.678, 5.982, 24.273], [1.131, 7.734, 24.637], [2.43, 2.479, 24.269], [1.408, 9.419, 19.987], [-0.173, 9.878, 16.396], [5.014, 11.23, 23.168], [-1.353, 9.484, 22.882], [4.678, 2.11, 18.736], [4.872, 4.211, 21.124], [-0.262, 5.977, 19.004], [6.95, 9.456, 19.806], [7.679, 2.484, 24.273], [3.257, 9.347, 20.744], [-1.352, 2.488, 22.882], [1.176, 5.979, 22.684], [-0.239, 7.733, 23.165], [6.178, 9.958, 17.318], [2.388, 6.991, 19.454], [-1.353, 5.983, 22.88], [1.914, 4.856, 17.156], [1.971, 10.847, 18.73], [1.15, 11.129, 17.108], [7.46, 8.0, 11.972], [9.117, 5.69, 14.993], [9.353, 5.71, 12.09], [2.934, 1.81, 15.271], [4.744, 5.523, 18.727], [6.827, 0.342, 14.584], [3.808, 8.203, 16.166], [0.917, 3.046, 20.328], [0.496, 9.962, 14.509], [9.386, 9.196, 18.714]]}, "run_times": ["melt and quench of 2 cells with the learned potential PET-MAD, 64 runs (157 atoms): 2,923 to 5,324 s each on 4 vCPUs (AMD EPYC, Intel Xeon).", "r²SCAN relaxation, 126 runs (157 atoms): 111 to 1,093 s each on 16 vCPUs (AMD EPYC, Intel Xeon).", "HSE06 single point, 4 runs (157 atoms): 379 to 848 s each on 16 vCPUs (AMD EPYC, Intel Xeon)."]}